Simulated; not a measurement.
{"formula": "FeP4", "space_group": "C222_1", "property": "refractive index and optical absorption", "method": {"name": "r²SCAN by independent particles, moved to HSE06's gap, without excitons, local fields, phonons or spin–orbit coupling", "program": "dft", "known_error": "In our tests on 54 crystals with direct gaps over 1.2 eV, it missed the refractive index measured below the gap by 3% on average, while Abbe numbers were about a quarter too high, and absorption near the edge was often only half the measured."}, "notes": ["The onsets share the error of HSE06's gap. In our tests on eight compounds of Cr, Fe, Co or Ni without moments, HSE06's gap was always wider than the measured one, by 0.5 to 2.3 eV, about as much as it lay above plain r²SCAN's.", "Coordinates of k are in the reciprocal axes of the conventional cell.", "The remaining notes are on the crystal's structure and ground state.", "A real form can lie above another if it is made at high pressure or temperature. DFT can also misrank two forms, as r²SCAN puts rutile above anatase, and hcp Co above bcc.", "r²SCAN puts the magnetic metals Cr, Fe and Co too low in energy beside many of their compounds, so one that has been made can seem unstable, most of all where that element is among its competing phases.", "The gap in r²SCAN is typically 20 to 30% too narrow, by our tests."], "caution": "Some of these results are doubtful; see the notes after them.", "values": {"refractive_index_at_long_wavelengths": 3.8, "electronic_permittivity": 14.5, "refractive_index_at_589_nm": 4.36, "refractive_index_at_589_nm_by_polarisation": {"along a": 4.52, "along b": 4.17, "along c": 4.39}, "birefringence_at_long_wavelengths": 0.133, "birefringence_at_589_nm": 0.342, "abbe_number": null, "onset_of_direct_absorption_at_1_per_μm_eV": 2.24, "onset_above_band_gap_eV": 0.39, "onset_of_direct_absorption_at_10_per_μm_eV": 2.62, "direct_absorption_at_589_nm_per_μm": 0, "efficiency_of_an_ideal_solar_cell_0.5_μm_thick_by_direct_absorption_percent": 14.2}, "structure": {"cell": {"a": 4.989, "b": 10.205, "c": 5.53}, "sites": [["Fe", "4b", 0, 0.1736, 0.25], ["P", "8c", 0.1802, 0.1823, 0.6339], ["P", "8c", 0.2116, 0.4812, 0.6976]], "relaxed_in": "r²SCAN", "starting_structure": "a measured one from the Crystallography Open Database"}, "ground_state": {"method": "r²SCAN", "program": "dft", "energy_above_hull_meV_per_atom": 27, "magnetic_order": "none"}, "notes_on_the_results": {"notes": ["Every transition is moved up by 0.83 eV, which makes the least direct gap 2.18 eV, as in HSE06. The band gap in HSE06 is 1.85 eV, and without phonons nothing is absorbed between the two.", "The transition across r²SCAN's least direct gap, at a point near k = (0.43, 0, 0), is weak: its Kane energy 2|p|²/m is 0.05 eV, as a mean over polarisations (0.00 along a, 0.05 along b and 0.09 along c). The first transition at that point whose mean Kane energy is 1 eV or more lies 1.85 eV higher.", "Some polarisation reaches 1 per μm at 2.22 eV, and at 2.40 eV all of them do, a spread of 0.18 eV. By axis, it is first reached at 2.22 eV along a, 2.40 eV along b and 2.32 eV along c.", "Up to 9 eV, the mean ε₂, smoothed, has a peak of 24 at 5.1 eV.", "The mean index rises by 0.6530 from 656 to 486 nm, for an Abbe number of 5.2, which doesn't count, since the crystal absorbs at or near those wavelengths.", "Sunlight (AM1.5G) offers 18.2 mA/cm² above the band gap of 1.85 eV, of which a film 500 nm thick on a mirror, with no reflection at its front, absorbs 10.0 by direct transitions. With only the radiative loss of a perfect absorber with that gap, a film's efficiency would be 14.2%. With so indirect a gap a real film also absorbs with a phonon's help, as silicon does, and could be far more efficient.", "If this gap lies between the filled and the empty d levels of Fe, HSE06 may overstate it, since in pyrite it sets such levels over 1 eV farther apart than GW does (Zhang and Jiang, 2021, Front. Chem. 9, 747972). The onsets would then be too high, and the index too low.", "The remaining notes are on the crystal's structure and ground state.", "The crystal lies 27 meV per atom above another structure of this formula, a measured one (COD 1539808) in space group C2/c."]}, "run_times": {"this_property": ["HSE06 single point with band energies (10 atoms, 135 k-points, bands at 8 k-points): 32 s on 16 vCPUs (AMD EPYC).", "r²SCAN single point with independent-particle optics, 2 runs (10 atoms, 135 k-points): 14 s (1 k-point for the optics, 24 empty bands) and 92 s (41 empty bands) on 4 vCPUs (AMD EPYC).", "Together these used 16 vCPU-minutes."]}}